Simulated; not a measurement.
{"material": "Pd₃Sn on Ge(110)", "family": "metallic compounds on silicon and germanium", "design": {"semiconductor": "Ge", "face": "(110)", "contact": "Pd3Sn"}, "name": "Pd₃Sn on Ge(110)", "semiconductor": "Ge", "semiconductor_face": "(110)", "contact": "Pd3Sn", "contact_structure": "relaxed from COD 9004160", "contact_space_group": "Pm-3m", "spin": "none, so any magnetic order is left out", "terminating_element": null, "segregated_element": null, "method": "Periodic cells of alternating semiconductor and contact, each with two interfaces and its own orientation of the contact, which takes the strain. The learned potential PET-MAD chose each cell's endings and arrangement. Our DFT code then relaxed all but the semiconductor's middle in r²SCAN (PAW, 480 eV). A barrier joins r²SCAN's Fermi level to the bulk's HSE06 band edges through the electrostatic potential in that middle, with spin–orbit coupling in the valence edge. It and the interface energy are means of the cell's two interfaces. The interface energy is against the bulk semiconductor and the strained contact, whose strain energy is the learned potential's, at the chemical potentials given, which are in the middle of any range that is left free, and against the pure element for any added atoms. That with no reservoir has each cell at the potentials that favour it least, of those that the two crystals allow. A relaxation has settled once its forces are under 0.12 eV/Å and the next step promises under 0.03 eV, or once they are under 0.35 eV/Å and two steps have gained under 0.03 eV.", "check_against_measurements": {"summary": "This method failed its comparison with measurements on such contacts. Against published barriers of 12 compound contacts on Si and Ge, half of them sputtered nitrides and most with one reading, it was 0.30 eV off (root mean square). The difference between two contacts was 0.36 eV off, which is worse than the 0.26 eV of predicting none, and had the right sign in only 7 of 18 pairs that differ by 0.2 eV or more. Three of the nitrides, including the worst miss, had an amorphous layer at the interface, which the calculation lacks, but it fails without them too. SiGe and interface energies are unchecked. So these values are this method's, and aren't known to be a real contact's.", "properties": {}}, "known_limit": "In the comparison with measurements, six of the seven contacts on Ge whose electron barriers were calculated under 0.35 eV measure 0.49 to 0.60 eV. So a low calculated electron barrier on Ge, or a high one for holes, is probably not a real contact's.", "notes": ["every interface is clean and at 0 K; the search lets the outer 3 to 4 Å of each crystal mix, which for a reactive metal can take up most or all of the contact, as that may be only 11 Å thick", "the search is short and can miss the lowest arrangement, and the barriers have no image lowering or band bending", "the k-mesh is shifted to leave out the zone's centre, so states at a band's very edge aren't sampled; a negative barrier means that the Fermi level lies in the band, and its size is rough", "VASP supplied the band edges' small steps from the k-mesh to the true extrema, and the spin–orbit shift"], "caution": "Some of these results are doubtful; see the notes after them.", "electron_barrier_eV": 0.51, "hole_barrier_eV": 0.14, "hse06_band_gap_eV": 0.65, "interface_energy_J_per_m2": 0.23, "interface_energy_with_no_reservoir_J_per_m2": 0.76, "values_are": "means over the cells", "cells_without_a_result": 0, "barrier_standard_error_eV": 0.08, "barrier_standard_error_is": "from the 0.14 eV by which such a contact's cells usually scatter", "chemical_potentials_against_the_elements_eV": {"Ge": 0.0, "Pd": -0.36, "Sn": -1.08}, "cells": [{"contact_face": "(110)", "contact_strains_percent": [0.3, 0.3], "area_angstrom2": 45.6, "formula": "Ge50Pd32Sn8", "electron_barrier_eV": 0.52, "hole_barrier_eV": 0.13, "interface_energy_J_per_m2": 0.18, "k_mesh": [4, 4, 1], "largest_force_eV_per_angstrom": 0.041, "relaxation_settled": true, "thickest_mixed_layer_angstrom": 2.1, "contact_atoms": 40, "contact_atoms_over_3.6_angstrom_from_the_semiconductors": 23, "structure_from_the_learned_potential": {"lattice_angstrom": [[4.013, 5.676, 0.0], [-4.013, 5.676, 0.0], [-2.294, -0.631, 38.478]], "species": ["Pd", "Pd", "Pd", "Pd", "Pd", "Pd", "Sn", "Sn", "Pd", "Pd", "Pd", "Pd", "Ge", "Ge", "Ge", "Ge", "Ge", "Ge", "Ge", "Ge", "Ge", "Ge", "Ge", "Ge", "Ge", "Ge", "Ge", "Ge", "Ge", "Ge", "Ge", "Ge", "Ge", "Ge", "Ge", "Ge", "Ge", "Ge", "Ge", "Ge", "Ge", "Ge", "Ge", "Ge", "Ge", "Ge", "Ge", "Ge", "Ge", "Ge", "Ge", "Ge", "Ge", "Ge", "Ge", "Ge", "Ge", "Ge", "Pd", "Pd", "Ge", "Ge", "Pd", "Pd", "Ge", "Ge", "Pd", "Pd", "Pd", "Pd", "Pd", "Sn", "Pd", "Sn", "Pd", "Pd", "Pd", "Pd", "Pd", "Pd", "Sn", "Sn", "Pd", "Pd", "Pd", "Pd", "Pd", "Pd", "Sn", "Sn"], "cartesian_positions_angstrom": [[2.042, 5.477, -15.437], [-1.971, 5.478, -15.436], [-1.969, 8.296, -15.369], [2.043, 8.297, -15.371], [0.037, 4.075, -14.078], [0.037, 9.751, -14.08], [0.038, 6.912, -13.979], [0.037, 1.236, -13.982], [2.049, 5.571, -12.559], [-1.965, 5.571, -12.559], [-1.98, 8.39, -12.371], [2.034, 8.39, -12.371], [0.028, 3.986, -11.671], [0.028, 9.662, -11.672], [2.006, 7.145, -10.247], [-2.007, 7.145, -10.246], [-0.0, 11.401, -9.93], [-0.0, 5.725, -9.93], [2.01, 8.476, -8.095], [-2.003, 8.476, -8.095], [0.003, 4.233, -7.991], [0.003, 9.909, -7.991], [-2.007, 7.095, -6.02], [2.007, 7.095, -6.02], [-4.013, 5.676, -6.02], [0.0, 5.676, -6.02], [0.0, 9.932, -4.013], [0.0, 4.257, -4.013], [-2.007, 8.514, -4.013], [-2.007, 2.838, -4.013], [-2.007, 7.095, -2.007], [2.007, 7.095, -2.007], [-4.013, 5.676, -2.007], [0.0, 5.676, -2.007], [0.0, 9.932, 0.0], [0.0, 4.257, 0.0], [-2.007, 8.514, 0.0], [-2.007, 2.838, 0.0], [-2.007, 7.095, 2.007], [2.007, 7.095, 2.007], [-4.013, 5.676, 2.007], [0.0, 5.676, 2.007], [0.0, 9.932, 4.013], [0.0, 4.257, 4.013], [-2.007, 8.514, 4.013], [-2.007, 2.838, 4.013], [-2.007, 7.095, 6.02], [2.007, 7.095, 6.02], [-4.013, 5.676, 6.02], [0.0, 5.676, 6.02], [0.019, 4.24, 7.977], [-0.007, 9.918, 8.015], [2.012, 8.506, 8.031], [-2.0, 8.468, 8.093], [0.0, 11.314, 10.026], [-0.275, 5.399, 10.106], [-2.042, 7.149, 10.238], [2.341, 7.492, 10.278], [1.798, 5.181, 11.517], [0.286, 7.388, 11.634], [-0.357, 3.509, 11.731], [-0.136, 9.72, 11.95], [-2.247, 8.226, 12.43], [-2.212, 3.554, 13.335], [1.824, 6.645, 13.547], [-2.163, 6.07, 13.595], [0.145, 4.861, 14.085], [-0.502, 10.571, 14.283], [-0.118, 2.025, 14.502], [-0.326, 7.675, 14.532], [-2.264, 6.211, 16.004], [1.757, 3.444, 15.978], [1.755, 6.3, 16.016], [-2.25, 3.418, 16.057], [-0.235, 1.996, 17.399], [-0.272, 7.672, 17.399], [-0.245, 4.83, 17.309], [-0.259, 10.509, 17.332], [-2.256, 3.447, 18.816], [1.753, 3.448, 18.797], [1.757, 6.275, 18.836], [-2.256, 6.273, 18.852], [-0.255, 10.545, 20.209], [-0.246, 4.871, 20.202], [-0.25, 2.027, 20.243], [-0.251, 7.703, 20.24], [1.755, 6.284, 21.659], [-2.257, 6.28, 21.661], [1.756, 3.437, 21.599], [-2.256, 3.438, 21.604]]}, "structure_relaxed_in_r2scan": {"lattice_angstrom": [[4.013, 5.676, 0.0], [-4.013, 5.676, 0.0], [-2.289, -0.632, 38.438]], "species": ["Pd", "Pd", "Pd", "Pd", "Pd", "Pd", "Sn", "Sn", "Pd", "Pd", "Pd", "Pd", "Ge", "Ge", "Ge", "Ge", "Ge", "Ge", "Ge", "Ge", "Ge", "Ge", "Ge", "Ge", "Ge", "Ge", "Ge", "Ge", "Ge", "Ge", "Ge", "Ge", "Ge", "Ge", "Ge", "Ge", "Ge", "Ge", "Ge", "Ge", "Ge", "Ge", "Ge", "Ge", "Ge", "Ge", "Ge", "Ge", "Ge", "Ge", "Ge", "Ge", "Ge", "Ge", "Ge", "Ge", "Ge", "Ge", "Pd", "Pd", "Ge", "Ge", "Pd", "Pd", "Ge", "Ge", "Pd", "Pd", "Pd", "Pd", "Pd", "Sn", "Pd", "Sn", "Pd", "Pd", "Pd", "Pd", "Pd", "Pd", "Sn", "Sn", "Pd", "Pd", "Pd", "Pd", "Pd", "Pd", "Sn", "Sn"], "cartesian_positions_angstrom": [[2.042, 5.494, -15.432], [-1.983, 5.495, -15.434], [-1.98, 8.318, -15.35], [2.041, 8.32, -15.345], [0.032, 4.091, -14.065], [0.029, 9.751, -14.07], [0.031, 6.937, -13.987], [0.029, 1.264, -13.988], [2.042, 5.61, -12.615], [-1.981, 5.609, -12.628], [-1.985, 8.433, -12.351], [2.032, 8.428, -12.351], [0.022, 4.055, -11.653], [0.024, 9.73, -11.658], [2.017, 7.141, -10.23], [-1.996, 7.133, -10.239], [0.007, 11.414, -9.866], [0.012, 5.736, -9.864], [2.013, 8.474, -8.074], [-2.0, 8.466, -8.077], [0.009, 4.206, -7.96], [0.003, 9.882, -7.962], [-2.007, 7.095, -6.02], [2.007, 7.095, -6.02], [-4.013, 5.676, -6.02], [0.0, 5.676, -6.02], [0.0, 9.932, -4.013], [0.0, 4.257, -4.013], [-2.007, 8.514, -4.013], [-2.007, 2.838, -4.013], [-2.007, 7.095, -2.007], [2.007, 7.095, -2.007], [-4.013, 5.676, -2.007], [0.0, 5.676, -2.007], [0.0, 9.932, 0.0], [0.0, 4.257, 0.0], [-2.007, 8.514, 0.0], [-2.007, 2.838, 0.0], [-2.007, 7.095, 2.007], [2.007, 7.095, 2.007], [-4.013, 5.676, 2.007], [0.0, 5.676, 2.007], [0.0, 9.932, 4.013], [0.0, 4.257, 4.013], [-2.007, 8.514, 4.013], [-2.007, 2.838, 4.013], [-2.007, 7.095, 6.02], [2.007, 7.095, 6.02], [-4.013, 5.676, 6.02], [0.0, 5.676, 6.02], [0.032, 4.249, 7.981], [-0.004, 9.911, 8.0], [2.022, 8.52, 8.018], [-1.996, 8.466, 8.076], [0.025, 11.322, 10.005], [-0.296, 5.385, 10.129], [-2.03, 7.165, 10.219], [2.395, 7.499, 10.248], [1.789, 5.221, 11.511], [0.294, 7.432, 11.577], [-0.36, 3.491, 11.761], [-0.134, 9.777, 11.955], [-2.202, 8.254, 12.438], [-2.245, 3.544, 13.346], [1.778, 6.617, 13.562], [-2.179, 6.069, 13.604], [0.118, 4.823, 14.131], [-0.549, 10.537, 14.317], [-0.132, 1.996, 14.472], [-0.343, 7.667, 14.546], [-2.282, 6.233, 16.01], [1.736, 3.427, 15.982], [1.747, 6.302, 16.026], [-2.263, 3.419, 16.058], [-0.249, 1.981, 17.392], [-0.271, 7.651, 17.414], [-0.258, 4.807, 17.275], [-0.264, 10.48, 17.296], [-2.26, 3.442, 18.806], [1.747, 3.452, 18.766], [1.749, 6.279, 18.83], [-2.266, 6.279, 18.849], [-0.266, 10.561, 20.174], [-0.243, 4.889, 20.174], [-0.247, 2.04, 20.234], [-0.265, 7.721, 20.244], [1.753, 6.293, 21.64], [-2.26, 6.282, 21.652], [1.751, 3.444, 21.565], [-2.26, 3.445, 21.57]]}}, {"contact_face": "(110)", "contact_strains_percent": [0.3, 0.3], "area_angstrom2": 68.3, "formula": "Ge84Pd43Sn9", "electron_barrier_eV": 0.6, "hole_barrier_eV": 0.05, "interface_energy_J_per_m2": 0.16, "k_mesh": [4, 4, 1], "largest_force_eV_per_angstrom": 0.064, "relaxation_settled": true, "thickest_mixed_layer_angstrom": 1.9, "contact_atoms": 52, "contact_atoms_over_3.6_angstrom_from_the_semiconductors": 22, "structure_from_the_learned_potential": {"lattice_angstrom": [[4.013, 5.676, 0.0], [-8.027, 5.676, 0.0], [-3.633, 3.279, 39.491]], "species": ["Sn", "Sn", "Sn", "Pd", "Pd", "Pd", "Pd", "Pd", "Pd", "Pd", "Pd", "Pd", "Ge", "Ge", "Ge", "Pd", "Pd", "Pd", "Ge", "Ge", "Pd", "Pd", "Ge", "Ge", "Ge", "Ge", "Ge", "Ge", "Ge", "Ge", "Ge", "Ge", "Ge", "Ge", "Ge", "Ge", "Ge", "Ge", "Ge", "Ge", "Ge", "Ge", "Ge", "Ge", "Ge", "Ge", "Ge", "Ge", "Ge", "Ge", "Ge", "Ge", "Ge", "Ge", "Ge", "Ge", "Ge", "Ge", "Ge", "Ge", "Ge", "Ge", "Ge", "Ge", "Ge", "Ge", "Ge", "Ge", "Ge", "Ge", "Ge", "Ge", "Ge", "Ge", "Ge", "Ge", "Ge", "Ge", "Ge", "Ge", "Ge", "Ge", "Ge", "Ge", "Ge", "Ge", "Ge", "Ge", "Ge", "Ge", "Ge", "Ge", "Ge", "Ge", "Ge", "Pd", "Pd", "Pd", "Pd", "Ge", "Ge", "Ge", "Pd", "Ge", "Ge", "Ge", "Pd", "Pd", "Pd", "Pd", "Pd", "Pd", "Sn", "Sn", "Pd", "Pd", "Sn", "Pd", "Pd", "Pd", "Pd", "Pd", "Pd", "Pd", "Pd", "Sn", "Pd", "Sn", "Pd", "Sn", "Pd", "Pd", "Pd", "Pd", "Pd", "Pd"], "cartesian_positions_angstrom": [[-4.73, 5.097, -18.049], [1.918, 3.255, -18.042], [0.564, 7.046, -18.009], [-3.526, 9.866, -18.054], [-2.018, 6.103, -18.017], [-0.692, 2.328, -18.015], [-4.092, 7.359, -16.637], [2.494, 5.721, -16.619], [-2.768, 3.634, -16.574], [-1.498, 8.598, -16.53], [-6.687, 6.284, -16.353], [-0.164, 4.737, -16.299], [-0.394, 2.318, -15.578], [-2.242, 5.89, -15.551], [-3.565, 9.646, -15.559], [2.032, 3.208, -15.221], [-4.432, 5.049, -14.628], [-2.507, 1.856, -14.426], [-0.788, 8.234, -14.224], [0.983, 5.211, -14.128], [3.639, 5.676, -14.043], [-3.194, 7.576, -13.985], [-6.075, 6.714, -13.869], [-2.037, 2.858, -12.236], [-3.97, 4.466, -12.227], [0.044, 4.188, -12.078], [-4.064, 9.971, -12.079], [-5.995, 8.399, -11.985], [-1.986, 8.642, -11.938], [-2.007, 1.475, -10.136], [0.033, 5.672, -10.1], [-4.004, 5.707, -10.063], [-1.975, 7.092, -10.04], [3.971, 5.673, -10.025], [-6.041, 7.049, -9.962], [-2.001, 2.828, -8.061], [-0.001, 4.278, -8.054], [-3.997, 4.264, -8.056], [-1.997, 8.514, -8.031], [-4.023, 9.931, -8.024], [1.996, 2.842, -8.008], [-2.007, 7.095, -6.02], [-6.02, 7.095, -6.02], [2.007, 7.095, -6.02], [-4.013, 5.676, -6.02], [-8.027, 5.676, -6.02], [0.0, 5.676, -6.02], [-4.013, 4.257, -4.013], [-4.013, 9.932, -4.013], [0.0, 4.257, -4.013], [-2.007, 8.514, -4.013], [-6.02, 8.514, -4.013], [-2.007, 2.838, -4.013], [-2.007, 7.095, -2.007], [-6.02, 7.095, -2.007], [2.007, 7.095, -2.007], [-4.013, 5.676, -2.007], [-8.027, 5.676, -2.007], [0.0, 5.676, -2.007], [-4.013, 4.257, 0.0], [-4.013, 9.932, 0.0], [0.0, 4.257, 0.0], [-2.007, 8.514, 0.0], [-6.02, 8.514, 0.0], [-2.007, 2.838, 0.0], [-2.007, 7.095, 2.007], [-6.02, 7.095, 2.007], [2.007, 7.095, 2.007], [-4.013, 5.676, 2.007], [-8.027, 5.676, 2.007], [0.0, 5.676, 2.007], [-4.013, 4.257, 4.013], [-4.013, 9.932, 4.013], [0.0, 4.257, 4.013], [-2.007, 8.514, 4.013], [-6.02, 8.514, 4.013], [-2.007, 2.838, 4.013], [-2.007, 7.095, 6.02], [-6.02, 7.095, 6.02], [2.007, 7.095, 6.02], [-4.013, 5.676, 6.02], [-8.027, 5.676, 6.02], [0.0, 5.676, 6.02], [-3.95, 4.169, 7.931], [-5.929, 8.535, 8.06], [-1.979, 8.491, 8.046], [0.054, 4.269, 8.049], [-1.928, 2.792, 8.05], [-3.852, 10.084, 8.207], [-6.365, 6.576, 9.59], [-4.045, 5.484, 9.959], [-0.132, 5.66, 10.097], [-2.162, 7.094, 10.104], [-2.555, 1.991, 10.306], [-4.403, 9.927, 10.724], [1.216, 2.892, 11.329], [-5.889, 5.323, 11.76], [-3.327, 3.841, 11.753], [1.872, 5.663, 11.785], [-2.608, 8.649, 12.061], [-0.836, 4.165, 12.097], [0.093, 0.975, 12.288], [-1.661, 6.484, 13.034], [0.769, 7.459, 13.375], [-4.087, 5.702, 13.402], [2.31, 3.663, 13.432], [-1.113, 9.13, 14.121], [-6.338, 6.891, 14.227], [-3.753, 8.063, 14.235], [0.345, 5.018, 14.262], [-2.275, 3.999, 14.356], [2.922, 6.149, 14.399], [-1.711, 6.53, 15.822], [-3.066, 10.347, 15.792], [-4.33, 5.597, 15.836], [0.876, 7.483, 15.848], [-0.327, 2.712, 15.816], [2.299, 3.667, 15.872], [-2.384, 4.147, 17.248], [0.274, 5.103, 17.191], [-3.716, 7.95, 17.215], [-1.094, 8.924, 17.153], [2.944, 6.061, 17.23], [-6.392, 6.966, 17.198], [-1.704, 6.535, 18.642], [-4.364, 5.583, 18.645], [-3.076, 10.315, 18.641], [2.312, 3.682, 18.656], [-0.363, 2.74, 18.618], [0.955, 7.485, 18.644], [-1.032, 8.948, 20.013], [-2.331, 4.162, 20.139], [-6.361, 7.002, 20.048], [-3.676, 7.957, 20.11], [0.326, 5.088, 20.032], [2.972, 6.084, 20.078]]}, "structure_relaxed_in_r2scan": {"lattice_angstrom": [[4.013, 5.676, 0.0], [-8.027, 5.676, 0.0], [-3.624, 3.27, 39.436]], "species": ["Sn", "Sn", "Sn", "Pd", "Pd", "Pd", "Pd", "Pd", "Pd", "Pd", "Pd", "Pd", "Ge", "Ge", "Ge", "Pd", "Pd", "Pd", "Ge", "Ge", "Pd", "Pd", "Ge", "Ge", "Ge", "Ge", "Ge", "Ge", "Ge", "Ge", "Ge", "Ge", "Ge", "Ge", "Ge", "Ge", "Ge", "Ge", "Ge", "Ge", "Ge", "Ge", "Ge", "Ge", "Ge", "Ge", "Ge", "Ge", "Ge", "Ge", "Ge", "Ge", "Ge", "Ge", "Ge", "Ge", "Ge", "Ge", "Ge", "Ge", "Ge", "Ge", "Ge", "Ge", "Ge", "Ge", "Ge", "Ge", "Ge", "Ge", "Ge", "Ge", "Ge", "Ge", "Ge", "Ge", "Ge", "Ge", "Ge", "Ge", "Ge", "Ge", "Ge", "Ge", "Ge", "Ge", "Ge", "Ge", "Ge", "Ge", "Ge", "Ge", "Ge", "Ge", "Ge", "Pd", "Pd", "Pd", "Pd", "Ge", "Ge", "Ge", "Pd", "Ge", "Ge", "Ge", "Pd", "Pd", "Pd", "Pd", "Pd", "Pd", "Sn", "Sn", "Pd", "Pd", "Sn", "Pd", "Pd", "Pd", "Pd", "Pd", "Pd", "Pd", "Pd", "Sn", "Pd", "Sn", "Pd", "Sn", "Pd", "Pd", "Pd", "Pd", "Pd", "Pd"], "cartesian_positions_angstrom": [[-4.739, 5.138, -18.043], [1.908, 3.239, -17.984], [0.559, 7.066, -17.99], [-3.566, 9.876, -18.019], [-1.998, 6.126, -17.949], [-0.722, 2.333, -17.971], [-4.086, 7.36, -16.612], [2.448, 5.73, -16.586], [-2.792, 3.649, -16.527], [-1.508, 8.668, -16.571], [-6.662, 6.246, -16.279], [-0.178, 4.671, -16.28], [-0.361, 2.268, -15.538], [-2.223, 5.843, -15.497], [-3.578, 9.646, -15.511], [2.034, 3.214, -15.157], [-4.431, 5.113, -14.561], [-2.452, 1.876, -14.389], [-0.713, 8.273, -14.296], [0.956, 5.264, -14.117], [3.624, 5.665, -13.996], [-3.096, 7.612, -14.006], [-6.092, 6.723, -13.783], [-2.029, 2.884, -12.194], [-4.011, 4.432, -12.163], [0.062, 4.215, -12.058], [-4.038, 9.951, -12.043], [-5.988, 8.422, -11.94], [-1.986, 8.597, -11.934], [-2.006, 1.482, -10.112], [0.036, 5.678, -10.064], [-4.027, 5.703, -10.034], [-1.987, 7.066, -10.023], [3.968, 5.671, -10.004], [-6.053, 7.049, -9.933], [-2.0, 2.837, -8.05], [0.002, 4.274, -8.039], [-4.002, 4.253, -8.045], [-2.001, 8.51, -8.031], [-4.021, 9.92, -8.016], [1.994, 2.844, -7.992], [-2.007, 7.095, -6.02], [-6.02, 7.095, -6.02], [2.007, 7.095, -6.02], [-4.013, 5.676, -6.02], [-8.027, 5.676, -6.02], [0.0, 5.676, -6.02], [-4.013, 4.257, -4.013], [-4.013, 9.932, -4.013], [0.0, 4.257, -4.013], [-2.007, 8.514, -4.013], [-6.02, 8.514, -4.013], [-2.007, 2.838, -4.013], [-2.007, 7.095, -2.007], [-6.02, 7.095, -2.007], [2.007, 7.095, -2.007], [-4.013, 5.676, -2.007], [-8.027, 5.676, -2.007], [0.0, 5.676, -2.007], [-4.013, 4.257, 0.0], [-4.013, 9.932, 0.0], [0.0, 4.257, 0.0], [-2.007, 8.514, 0.0], [-6.02, 8.514, 0.0], [-2.007, 2.838, 0.0], [-2.007, 7.095, 2.007], [-6.02, 7.095, 2.007], [2.007, 7.095, 2.007], [-4.013, 5.676, 2.007], [-8.027, 5.676, 2.007], [0.0, 5.676, 2.007], [-4.013, 4.257, 4.013], [-4.013, 9.932, 4.013], [0.0, 4.257, 4.013], [-2.007, 8.514, 4.013], [-6.02, 8.514, 4.013], [-2.007, 2.838, 4.013], [-2.007, 7.095, 6.02], [-6.02, 7.095, 6.02], [2.007, 7.095, 6.02], [-4.013, 5.676, 6.02], [-8.027, 5.676, 6.02], [0.0, 5.676, 6.02], [-4.03, 4.242, 7.958], [-6.027, 8.536, 7.945], [-2.006, 8.489, 8.024], [-0.013, 4.255, 8.029], [-2.026, 2.812, 8.061], [-4.001, 9.917, 8.055], [-5.401, 7.581, 10.101], [-3.874, 5.549, 10.009], [-0.04, 5.532, 10.138], [-1.969, 7.153, 10.125], [-2.533, 2.007, 10.392], [-4.198, 10.005, 10.581], [0.933, 3.055, 11.518], [-5.88, 5.507, 11.593], [-3.532, 3.794, 11.812], [1.993, 5.621, 11.697], [-2.456, 8.743, 12.073], [-1.079, 4.285, 12.153], [0.087, 1.007, 12.348], [-1.695, 6.54, 13.117], [0.785, 7.428, 13.377], [-4.177, 5.725, 13.408], [2.378, 3.731, 13.397], [-1.092, 9.099, 14.248], [-6.336, 6.879, 14.282], [-3.745, 8.097, 14.224], [0.339, 5.0, 14.244], [-2.33, 4.051, 14.417], [2.886, 6.192, 14.42], [-1.723, 6.54, 15.866], [-3.084, 10.35, 15.81], [-4.331, 5.634, 15.862], [0.878, 7.494, 15.873], [-0.343, 2.727, 15.818], [2.293, 3.657, 15.835], [-2.399, 4.159, 17.281], [0.266, 5.095, 17.157], [-3.731, 7.982, 17.243], [-1.098, 8.931, 17.171], [2.93, 6.051, 17.221], [-6.402, 6.976, 17.204], [-1.702, 6.545, 18.653], [-4.374, 5.596, 18.641], [-3.077, 10.336, 18.644], [2.311, 3.688, 18.642], [-0.375, 2.739, 18.602], [0.944, 7.491, 18.645], [-1.048, 8.959, 19.998], [-2.342, 4.171, 20.143], [-6.369, 7.027, 20.048], [-3.673, 7.957, 20.124], [0.339, 5.079, 20.003], [2.97, 6.092, 20.044]]}}, {"contact_face": "(100)", "contact_strains_percent": [6.4, 0.3], "area_angstrom2": 68.3, "formula": "Ge84Pd46Sn12", "electron_barrier_eV": 0.41, "hole_barrier_eV": 0.24, "interface_energy_J_per_m2": 0.34, "k_mesh": [6, 2, 1], "largest_force_eV_per_angstrom": 0.114, "relaxation_settled": true, "thickest_mixed_layer_angstrom": 0.7, "contact_atoms": 58, "contact_atoms_over_3.6_angstrom_from_the_semiconductors": 30, "structure_from_the_learned_potential": {"lattice_angstrom": [[0.0, 5.676, 0.0], [-12.04, 0.0, 0.0], [1.383, -2.636, 41.447]], "species": ["Pd", "Pd", "Sn", "Sn", "Sn", "Sn", "Pd", "Pd", "Pd", "Pd", "Pd", "Pd", "Pd", "Pd", "Pd", "Pd", "Ge", "Ge", "Ge", "Ge", "Ge", "Ge", "Pd", "Ge", "Ge", "Ge", "Ge", "Ge", "Ge", "Ge", "Ge", "Ge", "Ge", "Ge", "Ge", "Ge", "Ge", "Ge", "Ge", "Ge", "Ge", "Ge", "Ge", "Ge", "Ge", "Ge", "Ge", "Ge", "Ge", "Ge", "Ge", "Ge", "Ge", "Ge", "Ge", "Ge", "Ge", "Ge", "Ge", "Ge", "Ge", "Ge", "Ge", "Ge", "Ge", "Ge", "Ge", "Ge", "Ge", "Ge", "Ge", "Ge", "Ge", "Ge", "Ge", "Ge", "Ge", "Ge", "Ge", "Ge", "Ge", "Ge", "Ge", "Ge", "Ge", "Ge", "Ge", "Ge", "Ge", "Ge", "Ge", "Ge", "Ge", "Ge", "Ge", "Ge", "Ge", "Pd", "Ge", "Ge", "Ge", "Ge", "Pd", "Pd", "Pd", "Pd", "Pd", "Pd", "Pd", "Pd", "Pd", "Sn", "Sn", "Sn", "Pd", "Sn", "Pd", "Pd", "Pd", "Pd", "Pd", "Pd", "Pd", "Pd", "Pd", "Pd", "Pd", "Pd", "Pd", "Pd", "Sn", "Sn", "Sn", "Sn", "Pd", "Pd", "Pd", "Pd", "Pd", "Pd", "Pd", "Pd"], "cartesian_positions_angstrom": [[-3.329, 4.983, -17.964], [-6.469, 2.203, -17.909], [-3.336, 2.212, -17.907], [-6.46, 5.0, -17.874], [-9.413, 2.175, -17.77], [-0.388, 5.003, -17.801], [-9.45, 5.002, -17.704], [-0.314, 2.217, -17.735], [-4.906, 0.76, -16.106], [-4.879, 3.636, -16.032], [-1.984, 0.752, -15.968], [-7.822, 3.546, -15.809], [-7.764, 0.764, -15.82], [-1.965, 3.662, -15.761], [-10.915, 0.722, -15.664], [-10.922, 3.573, -15.584], [-6.148, 2.165, -14.519], [-3.615, 5.149, -14.464], [-0.686, 2.072, -14.356], [-9.1, 5.032, -14.345], [-9.38, 2.095, -14.26], [-0.436, 5.047, -14.251], [-3.55, 2.034, -13.925], [-6.074, 2.948, -12.178], [-3.934, 4.214, -12.182], [-1.935, 2.65, -12.065], [-8.139, 4.401, -12.063], [-0.03, 4.213, -11.948], [-9.993, 2.824, -11.932], [-6.008, 1.469, -10.151], [-4.02, 5.65, -10.129], [-8.014, 0.06, -10.028], [-2.011, 1.356, -10.006], [-10.042, 1.394, -9.969], [-0.004, 5.656, -9.977], [-6.002, 2.818, -8.066], [-4.029, 4.283, -8.062], [-2.029, 2.834, -8.034], [-7.998, 4.265, -8.042], [-10.021, 2.854, -8.007], [-0.006, 4.233, -7.996], [-2.007, 1.419, -6.02], [-10.033, 1.419, -6.02], [-6.02, 1.419, -6.02], [0.0, 0.0, -6.02], [-8.027, 0.0, -6.02], [-4.013, 0.0, -6.02], [0.0, 4.257, -4.013], [-8.027, 4.257, -4.013], [-4.013, 4.257, -4.013], [-10.033, 2.838, -4.013], [-6.02, 2.838, -4.013], [-2.007, 2.838, -4.013], [-10.033, 1.419, -2.007], [-6.02, 1.419, -2.007], [-2.007, 1.419, -2.007], [-8.027, 0.0, -2.007], [-4.013, 0.0, -2.007], [0.0, 0.0, -2.007], [-8.027, 4.257, 0.0], [-4.013, 4.257, 0.0], [0.0, 4.257, 0.0], [-6.02, 2.838, 0.0], [-2.007, 2.838, 0.0], [-10.033, 2.838, 0.0], [-6.02, 1.419, 2.007], [-2.007, 1.419, 2.007], [-10.033, 1.419, 2.007], [-4.013, 0.0, 2.007], [0.0, 0.0, 2.007], [-8.027, 0.0, 2.007], [-4.013, 4.257, 4.013], [0.0, 4.257, 4.013], [-8.027, 4.257, 4.013], [-2.007, 2.838, 4.013], [-10.033, 2.838, 4.013], [-6.02, 2.838, 4.013], [-2.007, 1.419, 6.02], [-10.033, 1.419, 6.02], [-6.02, 1.419, 6.02], [0.0, 0.0, 6.02], [-8.027, 0.0, 6.02], [-4.013, 0.0, 6.02], [-5.996, 2.874, 7.966], [-10.061, 2.871, 7.968], [-8.029, 4.216, 8.004], [-2.006, 2.812, 8.084], [-0.025, 4.278, 8.081], [-3.988, 4.276, 8.079], [-6.007, 1.399, 9.878], [-10.048, 1.406, 9.887], [-8.03, -0.03, 9.981], [-0.015, -0.016, 10.154], [-4.001, -0.019, 10.151], [-2.011, 1.494, 10.221], [-6.792, 2.421, 11.933], [-9.238, 2.416, 11.939], [-2.008, 5.029, 11.96], [-8.022, 5.228, 12.502], [-2.011, 2.469, 12.545], [-4.637, 5.189, 12.559], [-11.409, 5.189, 12.56], [-9.738, 3.851, 13.793], [-6.308, 3.851, 13.795], [-6.313, 0.949, 13.811], [-9.729, 0.948, 13.815], [-3.411, 0.997, 14.055], [-0.607, 0.997, 14.047], [-3.438, 3.77, 14.139], [-0.581, 3.768, 14.131], [-8.014, 2.4, 15.704], [-8.01, 5.232, 15.833], [-5.032, 2.376, 15.924], [-11.024, 2.374, 15.906], [-5.055, 5.236, 15.953], [-2.004, 5.237, 16.035], [-11.006, 5.235, 15.932], [-2.008, 2.357, 16.119], [-3.569, 3.808, 17.9], [-0.43, 0.956, 17.919], [-9.481, 3.793, 17.756], [-6.574, 0.981, 17.81], [-6.571, 3.79, 17.798], [-3.574, 0.956, 17.93], [-0.435, 3.808, 17.891], [-9.477, 0.98, 17.768], [-5.13, 5.207, 19.784], [-1.987, 2.397, 19.781], [-10.898, 5.21, 19.759], [-8.069, 2.395, 19.758], [-5.079, 2.387, 19.783], [-1.999, 5.213, 19.78], [-10.949, 2.388, 19.759], [-8.049, 5.218, 19.756], [-3.534, 3.806, 21.685], [-0.413, 0.952, 21.631], [-9.518, 3.796, 21.766], [-6.601, 0.976, 21.695], [-6.596, 3.786, 21.72], [-3.542, 0.96, 21.644], [-0.421, 3.82, 21.671], [-9.51, 0.968, 21.744]]}, "structure_relaxed_in_r2scan": {"lattice_angstrom": [[0.0, 5.676, 0.0], [-12.04, 0.0, 0.0], [1.39, -2.649, 41.432]], "species": ["Pd", "Pd", "Sn", "Sn", "Sn", "Sn", "Pd", "Pd", "Pd", "Pd", "Pd", "Pd", "Pd", "Pd", "Pd", "Pd", "Ge", "Ge", "Ge", "Ge", "Ge", "Ge", "Pd", "Ge", "Ge", "Ge", "Ge", "Ge", "Ge", "Ge", "Ge", "Ge", "Ge", "Ge", "Ge", "Ge", "Ge", "Ge", "Ge", "Ge", "Ge", "Ge", "Ge", "Ge", "Ge", "Ge", "Ge", "Ge", "Ge", "Ge", "Ge", "Ge", "Ge", "Ge", "Ge", "Ge", "Ge", "Ge", "Ge", "Ge", "Ge", "Ge", "Ge", "Ge", "Ge", "Ge", "Ge", "Ge", "Ge", "Ge", "Ge", "Ge", "Ge", "Ge", "Ge", "Ge", "Ge", "Ge", "Ge", "Ge", "Ge", "Ge", "Ge", "Ge", "Ge", "Ge", "Ge", "Ge", "Ge", "Ge", "Ge", "Ge", "Ge", "Ge", "Ge", "Ge", "Ge", "Pd", "Ge", "Ge", "Ge", "Ge", "Pd", "Pd", "Pd", "Pd", "Pd", "Pd", "Pd", "Pd", "Pd", "Sn", "Sn", "Sn", "Pd", "Sn", "Pd", "Pd", "Pd", "Pd", "Pd", "Pd", "Pd", "Pd", "Pd", "Pd", "Pd", "Pd", "Pd", "Pd", "Sn", "Sn", "Sn", "Sn", "Pd", "Pd", "Pd", "Pd", "Pd", "Pd", "Pd", "Pd"], "cartesian_positions_angstrom": [[-3.341, 4.976, -17.942], [-6.476, 2.21, -17.88], [-3.356, 2.213, -17.898], [-6.441, 5.004, -17.842], [-9.43, 2.186, -17.765], [-0.381, 5.004, -17.802], [-9.455, 5.0, -17.69], [-0.324, 2.223, -17.708], [-4.909, 0.768, -16.056], [-4.884, 3.623, -15.998], [-1.985, 0.765, -15.96], [-7.863, 3.548, -15.784], [-7.778, 0.747, -15.819], [-1.94, 3.65, -15.75], [-10.919, 0.7, -15.66], [-10.906, 3.553, -15.484], [-6.184, 2.164, -14.52], [-3.608, 5.12, -14.491], [-0.65, 2.052, -14.31], [-9.141, 5.053, -14.308], [-9.358, 2.028, -14.187], [-0.465, 5.085, -14.211], [-3.518, 2.001, -13.853], [-6.105, 2.964, -12.183], [-3.919, 4.208, -12.188], [-1.874, 2.656, -12.069], [-8.178, 4.405, -12.056], [-0.006, 4.242, -11.934], [-10.007, 2.811, -11.916], [-6.009, 1.477, -10.152], [-4.014, 5.654, -10.127], [-8.021, 0.07, -10.027], [-1.993, 1.358, -10.01], [-10.044, 1.406, -9.946], [0.008, 5.66, -9.955], [-6.002, 2.819, -8.064], [-4.031, 4.278, -8.063], [-2.03, 2.839, -8.037], [-7.995, 4.264, -8.047], [-10.021, 2.863, -7.995], [-0.006, 4.23, -7.991], [-2.007, 1.419, -6.02], [-10.033, 1.419, -6.02], [-6.02, 1.419, -6.02], [0.0, 0.0, -6.02], [-8.027, 0.0, -6.02], [-4.013, 0.0, -6.02], [0.0, 4.257, -4.013], [-8.027, 4.257, -4.013], [-4.013, 4.257, -4.013], [-10.033, 2.838, -4.013], [-6.02, 2.838, -4.013], [-2.007, 2.838, -4.013], [-10.033, 1.419, -2.007], [-6.02, 1.419, -2.007], [-2.007, 1.419, -2.007], [-8.027, 0.0, -2.007], [-4.013, 0.0, -2.007], [0.0, 0.0, -2.007], [-8.027, 4.257, 0.0], [-4.013, 4.257, 0.0], [0.0, 4.257, 0.0], [-6.02, 2.838, 0.0], [-2.007, 2.838, 0.0], [-10.033, 2.838, 0.0], [-6.02, 1.419, 2.007], [-2.007, 1.419, 2.007], [-10.033, 1.419, 2.007], [-4.013, 0.0, 2.007], [0.0, 0.0, 2.007], [-8.027, 0.0, 2.007], [-4.013, 4.257, 4.013], [0.0, 4.257, 4.013], [-8.027, 4.257, 4.013], [-2.007, 2.838, 4.013], [-10.033, 2.838, 4.013], [-6.02, 2.838, 4.013], [-2.007, 1.419, 6.02], [-10.033, 1.419, 6.02], [-6.02, 1.419, 6.02], [0.0, 0.0, 6.02], [-8.027, 0.0, 6.02], [-4.013, 0.0, 6.02], [-6.003, 2.876, 7.958], [-10.05, 2.876, 7.958], [-8.027, 4.231, 8.001], [-2.006, 2.817, 8.084], [-0.02, 4.275, 8.075], [-3.994, 4.274, 8.073], [-6.032, 1.414, 9.871], [-10.018, 1.416, 9.872], [-8.027, -0.048, 9.999], [0.025, -0.003, 10.138], [-4.037, -0.004, 10.136], [-2.009, 1.498, 10.23], [-6.813, 2.431, 11.925], [-9.234, 2.431, 11.926], [-2.01, 4.976, 11.878], [-8.027, 5.199, 12.488], [-2.013, 2.431, 12.607], [-4.615, 5.176, 12.556], [-11.431, 5.177, 12.558], [-9.771, 3.843, 13.793], [-6.277, 3.846, 13.791], [-6.293, 0.95, 13.795], [-9.754, 0.949, 13.796], [-3.419, 0.985, 14.074], [-0.602, 0.983, 14.064], [-3.424, 3.783, 14.144], [-0.593, 3.78, 14.131], [-8.009, 2.394, 15.708], [-8.009, 5.236, 15.846], [-5.033, 2.382, 15.911], [-11.032, 2.381, 15.899], [-5.047, 5.238, 15.957], [-2.004, 5.235, 16.069], [-11.021, 5.236, 15.936], [-2.004, 2.356, 16.117], [-3.573, 3.8, 17.905], [-0.421, 0.956, 17.932], [-9.48, 3.787, 17.75], [-6.57, 0.978, 17.815], [-6.574, 3.778, 17.794], [-3.584, 0.958, 17.94], [-0.428, 3.805, 17.907], [-9.481, 0.978, 17.763], [-5.143, 5.192, 19.784], [-1.986, 2.398, 19.791], [-10.88, 5.206, 19.762], [-8.074, 2.384, 19.763], [-5.079, 2.391, 19.79], [-2.005, 5.209, 19.781], [-10.953, 2.391, 19.763], [-8.037, 5.212, 19.747], [-3.538, 3.804, 21.695], [-0.406, 0.951, 21.627], [-9.512, 3.793, 21.769], [-6.598, 0.965, 21.7], [-6.601, 3.775, 21.733], [-3.558, 0.953, 21.632], [-0.415, 3.82, 21.679], [-9.507, 0.96, 21.749]]}}], "notes_on_the_results": {"notes": ["in 2 of its 3 cells the two crystals have mixed, so the interface isn't abrupt: the barrier there is that of the mixed layer found, and not of the contact's own crystal and face, and the interface energy includes the heat of that reaction, as far as this thin cell and short search let it go", "the search could add or remove atoms at the chemical potentials given, as if from a reservoir, and the interface energy includes what that gained; had the two crystals been their only source, with pure elements left over, the same cells would give 0.76 J/m², or less if those elements reacted in turn"]}, "run_times": ["structure search with the learned potential PET-MAD, 3 runs (90 to 142 atoms): 571 to 906 s each on 16 vCPUs (AMD EPYC).", "r²SCAN relaxation in our DFT code, 3 runs (90 to 142 atoms): 111 to 353 s each on 16 vCPUs (AMD EPYC, Intel Xeon).", "r²SCAN single point in our DFT code (90 atoms): 332 s on 16 vCPUs (AMD EPYC).", "r²SCAN single point in our DFT code, 2 runs (136 to 142 atoms): 275 to 312 s each on 16 vCPUs (AMD EPYC, Intel Xeon)."]}